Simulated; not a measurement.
{"formula": "CaHfS3", "space_group": "Pnma", "property": "point defect", "of": {"defect": "Li on Ca's site"}, "method": {"name": "HSE06 supercell at one k-point, with the atoms held where r²SCAN left them after a search in PBEsol, and corrected for its size", "program": "VASP 6.6.1, with our DFT code for the band gap and the permittivities, and pydefect 0.10.1 for the correction", "known_error": "Only two deep acceptors' levels were checked, which were 0.06 and 0.13 eV deeper than measured."}, "notes": ["Charges from +3 to −1 were calculated, in a supercell of 60 atoms whose images lie 9.6 Å apart. There, at one mean-value k-point, away from Γ, VASP relaxed 17 defect structures with PBEsol, and then, with r²SCAN, the best at each charge that the defect held. A relaxation stops, often at its first step in the second functional, once it is predicted to gain under 4 meV more in the first or 8 meV in the second, and that gain is counted. One that runs out of steps may have up to 50 meV left. The size correction (after Kumagai and Oba) uses a static permittivity of 32 to 34 by axis.", "This Li has no valence electron left to give once the defect's charge is −1, so at +3 the further holes are on the host's atoms. Only the nearest neighbours are listed, so longer bonds may be left out.", "The remaining notes are on the crystal's structure and ground state.", "The gap in r²SCAN is typically 20 to 30% too narrow, by our tests."], "caution": "Some of these results are doubtful; see the notes after them.", "structure": {"cell": {"a": 6.999, "b": 9.562, "c": 6.533}, "sites": [["Ca", "4c", 0.0908, 0.25, 0.4681], ["Hf", "4a", 0, 0, 0], ["S", "4c", 0.4672, 0.25, 0.622], ["S", "8d", 0.1911, 0.5616, 0.6841]], "relaxed_in": "r²SCAN", "starting_structure": "a calculated one from the Materials Project"}, "values": {"host_band_gap_eV": 2.34, "stable_charges": null, "transition_levels": [{"charges": "+3/-1", "above_valence_band_eV": null, "below_conduction_band_eV": null}]}, "ground_state": {"method": "r²SCAN", "program": "our DFT code", "energy_above_hull_meV_per_atom": 30, "magnetic_order": "none"}, "notes_on_the_results": {"notes": ["VASP then ran HSE06 on four of the defect's structures and on the perfect cell, with the atoms held. Those are the states that were stable in r²SCAN or might become so, and the hybrid hasn't tested any other charge. The valence-band top is the perfect cell's highest level, moved by r²SCAN's step from its k-point to the true top, and the gap of 2.3 eV is HSE06's by our DFT code. These values leave out spin–orbit coupling, which narrows the ground state's gap by 0.06 eV.", "As the Fermi level rises through the gap, the defect's charge seems to go from +3 to −1. (+3/−1) isn't settled: at a charge of +2, its electron might trap itself in so polar a crystal, and no distortion that would trap it was calculated. Whatever that state's energy, the charges +3 and +1 cross 0.47 eV above the valence-band top and 1.87 eV below the conduction-band bottom. The charge of −1 may not be stable at all, since the state at a charge of +2 may lie lower.", "Counting from the valence-band top, the study from r²SCAN's energies, in the same gap, has (+3/−1) unsettled at 0.32 eV.", "At a charge of −1, it has 5 S at 2.49 to 3.57 Å, where Ca had 8 S at 2.81 to 3.37 Å (of which 3 S are now 3.27 to 3.65 Å away), and lies 0.7 Å off the site. At a charge of +3, it has 5 S at 2.48 to 2.70 Å, where Ca had 8 S at 2.81 to 3.37 Å (of which 3 S are now 3.19 to 4.40 Å away), and lies 0.8 Å off the site, and one S atom has moved 1.9 Å off its site, and two S have formed a bond of 2.11 Å.", "These further numbers aren't settled. By HSE06's own states, at +3, +1, 0 and −1, (+3/−1) lies 0.41 eV above the valence-band top."]}, "run_times": {"this_property": ["Our DFT code, r²SCAN single point (20 atoms, 24 k-points): 15 s on 4 vCPUs (AMD EPYC).", "Our DFT code, HSE06 single point with band energies (20 atoms, 24 k-points, bands at 4 k-points): 3.3 min on 16 vCPUs (AMD EPYC).", "Our DFT code, r²SCAN single point with band energies (20 atoms, 54 k-points, bands at 4 k-points): 21 s on 4 vCPUs (AMD EPYC).", "Our DFT code, r²SCAN DFPT Γ-point phonons, permittivity and Born charges with their ground state (20 atoms, 36 k-points, further k-points of its own for the field's response): 2.5 min on 16 vCPUs (AMD EPYC).", "pydefect, finite-size charge corrections, 35 runs: 2 to 4 s each on 4 vCPUs (AMD EPYC), summing to 93 s.", "Its runs, timed or not, include those on the perfect crystal, and the semilocal search for the defect's structures."]}}